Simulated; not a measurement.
{"material": "amorphous Si₅₉B₄₁ oxide", "nominal_atomic_percent": {"B": 14.67, "O": 64.22, "Si": 21.11}, "how_its_cells_were_made": "The learned potential PET-MAD-S 1.6 cooled 6 melts of about 100 atoms (starting temperature 4300 to 4500 K) at 120 K/ps, with its pressure corrected to DFT's, to 45% of their starting temperature, and then to 300 K in a few ps. VASP, in r²SCAN+rVV10 without spin, then relaxed each glass's atoms and volume at 0 K. Springs kept the hot anions from pairing. So fast a quench leaves more disorder than a real glass has, and the composition may really crystallise or unmix.", "caution": "Some of these results are doubtful; see the notes after them.", "cells": 6, "density": {"method": "The volume that VASP's r²SCAN+rVV10 gave after the learned potential's quench.", "known_error": "It was 4% from the measured density (root mean square) in 45 oxide glasses and dense films.", "caution": "Some of these results are doubtful; see the notes after them.", "g_per_cm3": 2.07, "notes_on_the_results": {"caution": ["In cell 6, 12% of the volume lies over 2.2 Å from any atom, where another cell of this glass has 4%. Such holes can put the density, the conductivity and the dielectric constants far under a dense film's."]}}, "thermal_conductivity": {"method": "Calculated by the harmonic theory of Allen and Feldman, in r²SCAN+rVV10 without spin, by our plane-wave PAW DFT code. That relaxed each cell's atoms again at its volume, to 0.003 eV/Å, and found its force constants by perturbation theory, at 500 eV and Γ. They were interpolated to 4×4×4 wavevectors, with the long-ranged forces of the Born charges. A mode's diffusivity sums its couplings to the others by the heat flux, and we gave that sum's delta function a Gaussian's standard deviation of 1.7 to 1.8 meV, which is four spacings of the lower half of the modes. The modes have Bose–Einstein statistics, and the structure is frozen at every temperature. Anharmonicity, the long free paths of sound waves, any electrons' heat and a film's interfaces are left out.", "known_error": "It usually reads low, and it failed its check on films. For about 55 bulk oxide glasses at room temperature, it gave a median 0.8 of the measured value, and 0.65 to 1.1 for eight in ten. About a quarter of those were measured as diffusivities, which we multiplied by our own heat capacities. For 19 oxide and nitride films the median was 0.8 too, but that range was 0.5 to 1.6, and it predicted the changes between one laboratory's films no better than assuming none. In–Zn and In–Ga–Zn oxides read 0.45 to 0.75, and no oxide of Hf or Zr could be checked. Other temperatures are nearly unchecked, and the cold values can be much lower still, as Si₃N₄'s was at 100 K.", "numerical_tests": "In tests on three to fourteen oxide cells each, other k-points, a higher cutoff or HSE06 moved the value at 300 K by under 2%. Twice the atoms moved Al₂O₃'s by 2%, and SiO₂'s by −1 ± 8%. VASP's force constants, with our own sum, agreed within 3% in two cells.", "at_300_k_w_per_m_k": 0.752, "its_standard_error_over_the_cells": 0.03, "by_cell_at_300_k_w_per_m_k": {"1": 0.715, "2": 0.72, "3": 0.84, "4": 0.809, "5": 0.777, "6": 0.651}, "thermal_diffusivity_at_300_k_mm2_per_s": 0.465, "by_temperature_w_per_m_k": {"100 K": 0.378, "150 K": 0.517, "200 K": 0.617, "250 K": 0.693, "300 K": 0.752, "400 K": 0.838, "500 K": 0.896, "600 K": 0.937}}, "minimum_thermal_conductivity": {"method": "Cahill and Pohl's formula, for comparison, with the speeds of sound from Voigt's averages of VASP's r²SCAN+rVV10 elastic constants. For those a learned potential proposed how the ions follow a strain.", "known_error": "For about 75 oxides and nitrides, the value at 300 K was a median 1.0 times the measured one, and 0.7 to 1.6 for eight in ten. Such cells' Young's moduli average about a fifth under the measured ones, so the speeds are probably a tenth low.", "longitudinal_and_transverse_speeds_km_per_s": [4.87, 2.93], "at_300_k_w_per_m_k": 0.92, "at_high_temperature_w_per_m_k": 1.0}, "thermodynamics": {"method": "Our harmonic sums over the same r²SCAN+rVV10 modes of our DFT code, at constant volume.", "known_error": "They weren't checked against measurements. They leave out anharmonicity, expansion, the glass transition and the configurational entropy.", "heat_capacity_j_per_g_k": {"100 K": 0.291, "150 K": 0.439, "200 K": 0.569, "250 K": 0.682, "300 K": 0.78, "400 K": 0.936, "500 K": 1.05, "600 K": 1.13}, "vibrational_entropy_at_300_k_j_per_k_and_mole_of_atoms": 13.9, "zero_point_energy_mev_per_atom": 115.0}, "vibrations": {"method": "Our sums over the same harmonic r²SCAN+rVV10 modes and Allen–Feldman diffusivities of our DFT code, with the cells pooled. A participation ratio is 1 where all atoms share a mode's energy equally.", "known_error": "They weren't checked against measurements. In four cells of various glasses, VASP's wavenumbers agreed within about 5 cm⁻¹ (root mean square). So small a cell describes the lowest band poorly, and overstates a localised mode's participation ratio.", "columns": ["per cent of the modes", "their mean diffusivity in mm²/s", "per cent of the conductivity at 300 K", "their mean participation ratio at Γ", "per cent of the infrared intensity at Γ, by the Born charges of every cell"], "by_wavenumber_per_cm": {"0 to 100": [7.6, 0.739, 21.5, 0.43, 0.0], "100 to 200": [10.6, 0.63, 24.8, 0.44, 0.1], "200 to 300": [9.7, 0.552, 18.5, 0.42, 0.4], "300 to 400": [10.7, 0.439, 14.4, 0.45, 2.1], "400 to 500": [9.6, 0.324, 8.4, 0.4, 6.1], "500 to 600": [6.2, 0.216, 3.0, 0.33, 2.8], "600 to 700": [7.3, 0.267, 3.5, 0.25, 3.2], "700 to 800": [6.1, 0.321, 2.9, 0.29, 2.7], "800 to 900": [4.8, 0.162, 0.9, 0.22, 4.3], "900 to 1000": [5.0, 0.097, 0.4, 0.17, 6.5], "1000 to 1100": [5.7, 0.156, 0.6, 0.15, 21.7], "1100 to 1200": [6.0, 0.198, 0.6, 0.16, 14.2], "1200 to 1300": [2.1, 0.09, 0.1, 0.08, 6.4], "1300 to 1400": [4.9, 0.29, 0.4, 0.13, 21.5], "1400 to 1500": [3.4, 0.316, 0.2, 0.13, 7.2], "1500 to 1600": [0.2, 0.147, 0.0, 0.03, 0.6], "1600 to 1700": [0.1, 0.001, 0.0, 0.03, 0.0], "2000 to 2100": [0.1, 0.006, 0.0, 0.02, 0.2]}}, "dielectric_response": {"method": "Perturbation theory in r²SCAN+rVV10 by our DFT code, on a shifted 2×2×2 mesh, with the ions' part from the harmonic modes at Γ. One soft mode can dominate that part in a cell, so these are medians over every cell.", "known_error": "These weren't themselves checked against measurements. In 356 oxide cells both constants were a median 2% above those of a method in VASP, whose static constant erred by about 25% against measured oxides. That one was 1.6 to 1.8 times too high for five of nine films with much La or Zr, and only 0.4 to 0.6 of the four highest measured constants, those of Nb₂O₅, SrTa₂O₆, LaLuO₃ and a bismuth borate.", "electronic_dielectric_constant": 2.14, "static_dielectric_constant": 3.62, "mean_born_charges_e": {"B": 2.21, "O": -1.56, "Si": 3.22}}, "notes_on_the_results": {"caution": ["In these cells, as last relaxed in r²SCAN+rVV10 by our DFT code, boron has only two neighbours within 2 Å at 1 of 88 sites. The learned potential's fast quench often leaves such atoms, which a real glass needn't have. In r²SCAN+rVV10, cells with them typically have a harmonic mode at 1,800 to 2,100 cm⁻¹, which cells without them lack."]}, "run_times": ["r²SCAN+rVV10 relaxation, perturbation theory with a field and Allen–Feldman sums in our DFT code, 6 runs (98 to 103 atoms): 328 to 758 s each on 16 vCPUs (AMD EPYC)."]}